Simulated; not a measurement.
{"formula": "KPuTiO5", "space_group": "C2/c", "property": "band gap", "method": {"name": "HSE06, without phonons or spin–orbit coupling", "program": "dft", "known_error": "We have no test on such magnets, and in our tests on four magnetic dioxides of actinides HSE06 missed the measured gap by 0.3 eV on average."}, "notes": ["Spin–orbit coupling, which is left out, splits a partly filled f shell, and may change this gap markedly.", "The remaining notes are on the crystal's structure and ground state.", "A partly filled 5f shell has several states in r²SCAN, and a calculation can end in one that is up to 0.1 eV per atom above the lowest, with another gap and another ranking of the magnetic orders.", "r²SCAN puts the filled 5f levels of plutonium too high and the empty ones too low, so the real gap may be much wider than r²SCAN's, as it was by 1.5 to 2 eV in our tests of three dioxides.", "r²SCAN can choose the wrong magnetic order, or give one to a crystal that really has none."], "caution": "The crystal's structure or ground state is in some doubt; see the notes after the results.", "structure": {"cell": {"a": 7.384, "b": 9.747, "c": 7.863, "beta": 114.86}, "sites": [["K", "4e", 0, 0.334, 0.25], ["Pu", "4a", 0, 0, 0], ["Ti", "4e", 0, 0.6877, 0.25], ["O", "4e", 0, 0.0674, 0.25], ["O", "8f", 0.0914, 0.2025, 0.6131], ["O", "8f", 0.1949, 0.4263, 0.9021]], "relaxed_in": "r²SCAN", "starting_structure": "a calculated one from the Alexandria database"}, "values": {"band_gap_eV": 2.51, "gap_type": "direct", "valence_top_at": "Γ", "conduction_bottom_at": "Γ", "least_direct_gap_eV": 2.51, "band_gap_with_spin_orbit_eV": null}, "ground_state": {"method": "r²SCAN", "program": "dft", "energy_above_hull_meV_per_atom": 76, "band_gap_eV": 1.04, "band_gap_with_spin_orbit_eV": 0.97, "magnetic_order": "ferromagnetic", "kind_of_order_is_decided_in_this_method": false}, "notes_on_the_results": {"notes": ["Both edges belong to the majority spin.", "HSE06 with spin–orbit coupling isn't set up here for magnets. The change that the coupling makes in r²SCAN would leave a gap of 2.44 eV, but what it does to this partly filled shell there needn't hold in HSE06.", "The remaining notes are on the crystal's structure and ground state.", "The ground state's moments on plutonium are the spins alone, without the orbital moments that spin–orbit coupling brings. The real moments on plutonium, and their order, may be quite different, or they may vanish.", "The magnetic order is undecided, since the lowest states are too close to rank with confidence.", "The gap depends on the order: in r²SCAN and on the same k-points, another state, with opposed spins and no net moment, has a gap that is 0.08 eV wider."]}, "run_times": {"this_property": ["HSE06 single point with band energies, 2 runs (16 atoms, 30 k-points, bands at 4 k-points, spin-polarised): 8.3 to 17 min each on 16 vCPUs (Intel Xeon).", "PBEsol+U single point, 2 runs (16 atoms, 12 k-points, spin-polarised): 14 to 40 s each on 4 vCPUs (Intel Xeon).", "PBEsol+U search for the lowest filling of the orbitals (16 atoms, 12 k-points, spin-polarised, light settings): 3.5 min on 4 vCPUs (Intel Xeon).", "Together these used 7.1 vCPU-hours."]}}